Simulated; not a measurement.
{"formula": "TlIn3S5", "space_group": "C2/m", "property": "large polarons", "method": {"name": "r²SCAN, by Fröhlich's model and Feynman's solution of it, from the band masses, the Born charges and the vibrations at Γ", "program": "dft", "known_error": "In our tests on six simple semiconductors and halides, the electrons' coupling lay within 20% of the value that follows from measurements in five (listed by Devreese, arXiv:cond-mat/0004497) and was half of it in CuCl (whose measured phonon we took from memory), and holes, edges of d or f bands and compounds of Pb, Bi or Po weren't tested."}, "notes": ["Spin–orbit coupling is left out. Where an edge is made of the levels of Tl or In, other than s levels, it can change that carrier's mass severalfold, and the other values change with the mass.", "Masses are in electron masses, at the polar phonons' energy from each band edge, and α is the Fröhlich coupling. The model leaves out short-range forces, which can trap a carrier whatever its α.", "Here k is in the reciprocal vectors of the cell that is given.", "The remaining notes are on the crystal's structure and ground state.", "The gap in r²SCAN is typically 20 to 30% too narrow, by our tests."], "caution": "Some of these results are doubtful; see the notes after them.", "structure": {"cell": {"a": 20.585, "b": 3.86, "c": 12.926, "beta": 121.52}, "sites": [["Tl", "4i", 0.2372, 0, 0.2987], ["In", "2a", 0, 0, 0], ["In", "2c", 0, 0, 0.5], ["In", "4i", 0.3374, 0, 0.0986], ["In", "4i", 0.4537, 0, 0.6947], ["S", "4i", 0.0725, 0, 0.8894], ["S", "4i", 0.113, 0, 0.4498], ["S", "4i", 0.239, 0, 0.8709], ["S", "4i", 0.4128, 0, 0.8442], ["S", "4i", 0.4357, 0, 0.3435]], "relaxed_in": "r²SCAN", "starting_structure": "a measured one from the Crystallography Open Database"}, "values": {"electron_frohlich_coupling": null, "electron_polaron_binding_meV": null, "electron_polaron_mass_m_e": null, "hole_frohlich_coupling": null, "hole_polaron_binding_meV": null, "hole_polaron_mass_m_e": null, "mean_longitudinal_polar_phonon_meV": null}, "ground_state": {"method": "r²SCAN", "program": "dft", "energy_above_hull_meV_per_atom": 0, "magnetic_order": "none"}, "notes_on_the_results": {"notes": ["A polar vibration is so soft that the coupling depends on small errors in the forces. The lowest polar one lies at 26 cm⁻¹, and its kinetic energy is 51% Tl, 33% In and 16% S. Adding (2.5 meV)² to the square of each vibration's energy changes the coupling by more than our limit of 8%.", "ε∞ is 6.99 and ε₀ is 24.4, and 1/ε∞ − 1/ε₀, as a mean over directions, is 0.101. The longitudinal polar modes that screen most lie between 5 and 40 meV. One mean stands for them only roughly. Of all this, only ε∞ counts as a value.", "Electrons, at Γ: the conductivity mass is 0.62, and α uses ⟨√m⟩² = 0.78. Summed over the polar modes, α is 2.42, and with a mean phonon of 22 meV the length √(ħ/2mω) is 15.0 Å. The polaron is bound by 54.4 meV, and its mass is 1.2. With the band's anisotropy, the coupling is taken to add to the polaron's mass as α = 3.11 would in a round band. By direction and band, the masses run from about 0.33 to 4.6 or more, so one mass stands for them only roughly. None of these numbers for the electrons counts as a value, since they rest on that soft vibration.", "Holes, at a point near k = (0, 0.05, 0.5): the conductivity mass is 1.2, and α uses ⟨√m⟩² = 1.4. Summed over the polar modes, α is 3.29, and with a mean phonon of 22 meV the length √(ħ/2mω) is 11.2 Å. The polaron is bound by 74.3 meV, and its mass is 2.7. By direction and band, the masses run from about 0.77 to 3.7 or more, so one mass stands for them only roughly. At 0.33 Å⁻¹ from this edge the band is still within 0.03 eV of it, where even the heaviest fitted mass would put it 0.11 eV away. So the band is flatter along that way than the model takes it to be, or has another valley there, and these carriers' values are rough. None of these numbers for the holes counts as a value, since they rest on that soft vibration."]}, "run_times": {"this_property": ["r²SCAN DFPT Γ-point phonons, permittivity and Born charges with their ground state (18 atoms, 40 k-points, further k-points of its own for the field's response): 7 s on one H100 GPU.", "r²SCAN DFPT Γ-point phonons with their ground state (18 atoms, 144 k-points): 83 s on 16 vCPUs (AMD EPYC).", "r²SCAN single point with band energies (18 atoms, 24 k-points, bands at 105 k-points): 22 s on 16 vCPUs (AMD EPYC).", "r²SCAN single point with band energies (18 atoms, 24 k-points, bands at 196 k-points): 3 s on one H100 GPU.", "r²SCAN single point with band energies, 2 runs (18 atoms, 24 k-points): 7 s (bands at 1 k-point) and 20 s (bands at 15 k-points) on 4 vCPUs.", "Together these used 30 vCPU-minutes and 10 s of an H100."]}}